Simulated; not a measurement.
{"formula": "Ba4CaCu2Fe4F28", "space_group": "C2", "property": "magnetic ground state among collinear orders", "method": {"name": "r²SCAN+U (U = 3 eV on Cu and 2.5 eV on Fe)", "program": "dft", "known_error": "On oxides and halides with a U in our tests, it told rightly whether a magnet has a net moment or is an antiferromagnet in 158 of 184, missed measured ordered moments by 0.3 μB on average, and gave an order to 10 of 11 that really have none. Its competing phases and elements may have used any of our builds. Put on one zero, their energies agreed within 0.13 meV per atom in nine of ten, but about one magnetic run in fifty ended in another state."}, "notes": ["The moments are spins alone, and a site's is that within a sphere whose radius is about 0.4 of its atom's shortest bond.", "A label such as Fe1 counts that element's sites, in the structure's order.", "In our tests on five chlorides and bromides, the gap in r²SCAN with a U was up to 1.5 eV too narrow. We have tested no fluoride, whose gap may be several eV too narrow."], "caution": "Some of these results are doubtful; see the notes after them.", "values": {"magnetic_order": "ferromagnetic", "kind_of_order_is_decided_in_this_method": false, "net_moment_μB_per_formula_unit": 20.0, "magnetisation_T": 0.43, "site_moments_μB": {"Fe1": 3.94, "Fe2": 4.04, "F1": 0.13, "F2": 0.1, "F3": 0.04, "F4": 0.11, "F5": -0.07, "F7": 0.1, "F8": 0.13, "F9": 0.09, "F10": 0.11, "F11": 0.09, "F12": 0.11, "F13": 0.07, "F14": 0.1}, "list_of_orders": [{"order": "parallel spins", "energy_meV_per_magnetic_atom": 0}, {"order": "spins opposed in none of the Fe1–Fe1 pairs at 4.64 Å, none of the Fe2–Fe2 pairs at 4.80 Å, all of the Fe1–Fe2 pairs at 5.02 Å and none of the Fe2–Fe2 pairs at 5.81 Å", "energy_meV_per_magnetic_atom": 10.9}, {"order": "spins opposed in none of the Fe1–Fe1 pairs at 4.64 Å, none of the Fe2–Fe2 pairs at 4.80 Å, none of the Fe1–Fe2 pairs at 5.02 Å and all of the Fe2–Fe2 pairs at 5.81 Å", "energy_meV_per_magnetic_atom": 10.9}, {"order": "spins opposed in all of the Fe1–Fe1 pairs at 4.64 Å, none of the Fe2–Fe2 pairs at 4.80 Å, none of the Fe1–Fe2 pairs at 5.02 Å and all of the Fe2–Fe2 pairs at 5.81 Å", "energy_meV_per_magnetic_atom": 11.2}]}, "structure": {"cell": {"a": 13.789, "b": 5.351, "c": 14.746, "beta": 91.49}, "sites": [["Ba", "4c", 0.1959, 0, 0.3792], ["Ba", "4c", 0.1925, 0.0854, 0.861], ["Ca", "2a", 0, 0.6152, 0], ["Cu", "4c", -0.0061, 0.5295, 0.7489], ["Fe", "4c", 0.1114, 0.0194, 0.6205], ["Fe", "4c", 0.1188, 0.0518, 0.1217], ["F", "4c", 0.0177, 0.0657, 0.4072], ["F", "4c", 0.0126, 0.9722, 0.9089], ["F", "4c", 0.0493, 0.4813, 0.8628], ["F", "4c", 0.0647, 0.5721, 0.3577], ["F", "4c", 0.069, 0.8122, 0.7317], ["F", "4c", 0.0847, 0.247, 0.229], ["F", "4c", 0.1242, 0.3322, 0.0412], ["F", "4c", 0.147, 0.7473, 0.5493], ["F", "4c", 0.1071, 0.3127, 0.7088], ["F", "4c", 0.1218, 0.7509, 0.1988], ["F", "4c", 0.1585, 0.8297, 0.0245], ["F", "4c", 0.1714, 0.2308, 0.5357], ["F", "4c", 0.2362, 0.9828, 0.6878], ["F", "4c", 0.251, 0.0926, 0.1594]], "relaxed_in": "r²SCAN+U (U = 3 eV on Cu and 2.5 eV on Fe)", "starting_structure": "a calculated one from the Materials Project"}, "ground_state": {"method": "r²SCAN+U", "program": "dft", "energy_above_hull_meV_per_atom": 48}, "notes_on_the_results": {"notes": ["By their coarse meshes of k-points, the list's energies can be several meV off.", "The crystal's relaxation moved far from the starting structure.", "The magnetic order is undecided, since the lowest states are too close to rank with confidence. One of them has opposed spins and no net moment, and the values are for another.", "No state is clearly lower than this one, of those found from 20 collinear starts. The list's distances and energies, per Fe, are from rougher runs with fewer k-points, on the structure relaxed from parallel spins. With the full k-points, and relaxed only where that promised a gain, the best other state (spins opposed in none of the Fe1–Fe1 pairs at 4.64 Å, all of Fe2–Fe2 at 4.80 Å, none of Fe1–Fe2 at 5.02 Å and none of Fe2–Fe2 at 5.81 Å) lies 0.4 meV per Fe lower. That is so slight that parallel spins are shown by convention. The best other state turns over less often than the simplest orders do, as with two layers up and two down, or unevenly, as with one spin in four. Against parallel spins, the lowest of the simplest lies at +6.7 meV per Fe with the full k-points. The gap depends on the order: in r²SCAN+U and on the same k-points, another state, with opposed spins and no net moment, has a gap that is 0.05 eV wider. The list leaves out further states, from +11.0 up.", "The electrons with a U may settle in several states, and this is the lowest that a search found in this cell."]}}